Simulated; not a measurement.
{"formula": "YIr3B2", "space_group": "P6/mmm", "property": "Bader charges", "method": {"name": "r²SCAN, with Bader's analysis of the density", "program": "our DFT code", "known_error": "In our tests on over 100 crystals, our DFT code's and VASP's mean charges of an element differed by 0.01 e in the median, and by about 0.3 e at most, in perchlorates, where our DFT code's match a calculation with all the electrons."}, "notes": ["A Bader charge is not an oxidation state: in a salt it's usually smaller, and in an alloy it also counts how the atoms share the space.", "Our own script averages the atoms' charges, and gives any maximum of the density on a bond between two like atoms of a non-metal or metalloid to those atoms.", "Electrons between the atoms, as in an electride, count as an atom's unless the density has a maximum there.", "The values leave out spin–orbit coupling."], "structure": {"cell": {"a": 5.444, "c": 3.125}, "sites": [["Y", "1a", 0, 0, 0], ["Ir", "3g", 0.5, 0, 0.5], ["B", "2c", "1/3", "2/3", 0]], "relaxed_in": "r²SCAN", "starting_structure": "a measured one from the Crystallography Open Database"}, "values": {"mean_charges_e": {"Y": 1.81, "Ir": -0.63, "B": 0.04}, "mean_basin_volumes_Å3": {"Y": 13.6, "Ir": 17.5, "B": 7.0}}, "ground_state": {"method": "r²SCAN", "program": "our DFT code", "energy_above_hull_meV_per_atom": 13, "magnetic_order": "none"}, "notes_on_the_results": {"notes": ["The remaining notes are on the crystal's structure and ground state.", "The crystal's relaxation began in space group C2/m with 6 atoms in the primitive cell, and ended within 0.03 Å of the higher symmetry of space group P6/mmm."]}, "run_times": {"this_property": ["Our DFT code, r²SCAN single point with Bader charges (6 atoms, 1,080 k-points): 13 s on 4 vCPUs (AMD EPYC)."]}}